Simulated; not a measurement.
{"formula": "TiCo5", "space_group": "Cmmm", "property": "optical response and colour of a metal", "method": {"name": "r²SCAN", "program": "dft", "known_error": "In our tests on 21 metals, its reflectance near 633 nm missed the measured one by 4 percentage points in the median, but by 19 to 28 in copper, TiN and AuAl₂, and in an earlier test by 38 in VN."}, "notes": ["The spectrum is that of independent particles, without local fields or spin–orbit coupling. The free electrons' damping isn't calculated, but taken as 0.1 eV. The transitions between bands are smeared by 0.1 eV, and their lifetimes, which would smooth peaks and dips, are left out.", "A reflectance is a flat surface's at normal incidence, and the colour is that of its mirror reflection in daylight. They and ε are means over polarisations. The film is free-standing and has that mean ε, and the sunlight is AM1.5G. The sphere is far smaller than the wavelength, and a value for a range is a mean over photon energy. The dip is the lowest clear local minimum from 390 to 750 nm, and its place is only rough.", "These are the figures of the magnetic order that is given, and can change much with that order. The plasma energy and colour can be far off if the moments are false.", "The lowest plasmon is taken as the first energy at which ε₁ rises through zero with an ε₂ under 2, or under 5 if that zero is sharp. The strongest peak of energy loss can lie far higher. Over 8 eV ε₁ often grazes zero, so the plasmon can be many eV wide, and another zero could have counted. Its energy hasn't been tested against measurement.", "The remaining notes are on the crystal's structure and ground state.", "r²SCAN puts the magnetic metals Cr, Fe and Co too low in energy beside many of their compounds, so one that has been made can seem unstable, most of all where that element is among its competing phases.", "r²SCAN can give a metal moments that are too large, or that the real one lacks, and can choose the wrong order."], "values": {"unscreened_plasma_energy_of_free_electrons_eV": 4.34, "least_unscreened_plasma_energy_over_polarisations_eV": 3.46, "polarisation_of_plasmon_and_onset": "along c", "lowest_plasmon_eV": 12.44, "interband_onset_eV": null, "reflectance_percent": {"450 nm": 61, "550 nm": 59, "633 nm": 58, "650 nm": 58}, "permittivity_at_633_nm": {"ε1": 3.5, "ε2": 29}, "dip_in_reflectance": {"wavelength_nm": 600, "reflectance_percent": 58}, "interband_ε2": {"0.5 eV": 52, "0.75 eV": 54, "1 eV": 44, "1.25 eV": 40, "1.5 eV": 37, "2 eV": 29, "3 eV": 25, "5 eV": 6.6}, "colour_CIELAB": {"L*": 81, "a*": 0, "b*": -2, "C*": 3}, "sunlight_absorbed_by_an_opaque_piece_percent": 38, "daylight_through_a_10_nm_film_percent": 14, "width_of_hyperbolic_range_eV": 0.0, "absorption_of_a_small_sphere_in_water_um2_per_um3": {"400 to 700 nm": 9.0, "700 to 1350 nm": 3.7}, "mean_interband_ε2_from_800_to_2500_nm": 46}, "structure": {"cell": {"a": 3.483, "b": 10.996, "c": 3.575}, "sites": [["Ti", "2a", 0, 0, 0], ["Co", "2c", 0.5, 0, 0.5], ["Co", "4i", 0, 0.3259, 0], ["Co", "4j", 0, 0.1739, 0.5]], "relaxed_in": "r²SCAN", "starting_structure": "a calculated one from the Alexandria database"}, "ground_state": {"method": "r²SCAN", "program": "dft", "energy_above_hull_meV_per_atom": 39, "magnetic_order": "ferrimagnetic"}, "notes_on_the_results": {"notes": ["The free electrons' plasma energy is 4.34 eV (4.4 along a, 3.5 along b and 5.0 along c). The plasmon is given for light polarised along c, where the crystal conducts best. That polarisation's ε₁ first rises through zero at 0.98 eV, but with an ε₂ of 42 that is too damped to count as a plasmon. The lowest zero that is sharp, or has little loss, is the plasmon at 12.44 eV.", "Up to 8 eV, the mean ε₂ of the transitions between bands has a local peak of 4.4 at 7.3 eV. For light polarised along c, the ε₂ of the transitions between bands is already over 1 at 0.3 eV, the lowest energy that is looked at, so no onset is given. A clear window, in which it stays under 1 just above the plasmon, is looked for only where the plasmon lies under 5 eV.", "At 633 nm, depending on the polarisation, it reflects 60% along a, 56% along b and 57% along c, a contrast of 5 points by the unrounded values.", "The absorption of a small sphere of it in water has no strong, clear peak between 0.5 and 5 eV, but rises to 72 μm² per μm³ by 5 eV. The sphere's plasmon needs ε₁ near −3.5 and a small ε₂.", "From 0.39 eV to 1.07 eV, ε₁ is negative for one polarisation and positive for another, and that is the widest of several such stretches. But to count as hyperbolic it has to be larger in size than ε₂ in both, and no such range is 0.05 eV wide. Within that stretch it comes nearest at 0.52 eV, where ε is −23 + 48i along a, 35 + 84i along b and −47 + 66i along c."]}, "run_times": {"this_property": ["r²SCAN single point with independent-particle optics (6 atoms, 1,344 k-points, 672-point k-mesh for the optics, 106 bands, k·p interpolation between the k-points, spin-polarised): 4.2 min on 4 vCPUs (AMD EPYC)."]}}